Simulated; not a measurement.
{"formula": "Ti4CuInC2", "space_group": "P-6m2", "property": "plasma frequency and Fermi velocity", "method": {"name": "r²SCAN", "program": "The DFT code and BoltzTraP2 26.3.1", "known_error": "In our tests on 28 metals, its plasma frequencies missed the measured ones by 13% in the median and were mostly too high, most of all in the magnets Fe and FeSn, at 1.7 and 2.6 times the measured."}, "notes": ["BoltzTraP2 interpolated the bands from 364 irreducible k-points. The sums over the Fermi surface are at 300 K, without spin–orbit coupling. The plasma frequency is Drude's, unscreened. All electrons are taken to have one mean free path λ, which isn't calculated. Correlations that make electrons heavier are left out.", "These are the figures of the magnetic order that is given, and can change much with that order."], "caution": "The crystal's structure or ground state is in some doubt; see the notes after the results.", "values": {"plasma_frequency_eV": 3.29, "rms_fermi_velocity_1e5_m_per_s": 3.58, "resistivity_times_mean_free_path_1e-16_ohm_m2": 18.1, "lowest_plasma_frequency_eV": 1.46, "highest_plasma_frequency_eV": 3.9, "resistivity_times_mean_free_path_along_best_axis_1e-16_ohm_m2": 13.3, "resistivity_times_mean_free_path_along_worst_axis_1e-16_ohm_m2": 65.9, "spin_polarisation_of_current_percent": 9}, "structure": {"cell": {"a": 3.081, "c": 13.594}, "sites": [["Ti", "2g", 0, 0, 0.3208], ["Ti", "2h", "1/3", "2/3", 0.1519], ["Cu", "1a", 0, 0, 0], ["In", "1d", "1/3", "2/3", 0.5], ["C", "2i", "2/3", "1/3", 0.2386]], "relaxed_in": "r²SCAN", "starting_structure": "a calculated one from the Open Quantum Materials Database"}, "ground_state": {"method": "r²SCAN", "program": "dft", "energy_above_hull_meV_per_atom": 90, "magnetic_order": "ferromagnetic", "kind_of_order_is_decided_in_this_method": false}, "notes_on_the_results": {"notes": ["The plasma frequency is 3.90 eV in the ab plane and 1.46 along c, with a root mean square of 3.29.", "The resistivity times λ is 13.3 × 10⁻¹⁶ Ω m² in the ab plane and 65.9 along c, with a harmonic mean of 18.1.", "The mean plasma frequency is 2.43 eV for the majority spin and 2.22 eV for the minority spin, which add in squares. In these sums the two spins have 0.22 and 0.24 states per eV and atom, with root-mean-square velocities of 3.82 and 3.34 × 10⁵ m/s. With one relaxation time, the current's spin polarisation is 9%, in favour of the majority spin.", "The remaining notes are on the crystal's structure and ground state.", "The magnetic order is undecided, since a rougher run with opposed spins, which are slight within the atomic spheres, ended near or below parallel spins and wasn't followed up. DFT often gives a metal weak moments that the real one lacks, so this one's may not be real."]}, "run_times": {"this_property": ["r²SCAN single point with band energies, 5 runs (8 atoms, 1,024 k-points, spin-polarised): from 10 s (bands at 81 k-points) to 51 s (bands at 144 k-points) on 16 vCPUs, summing to 3.1 min.", "BoltzTraP2, band interpolation and Boltzmann transport, 3 runs (8 atoms, 10 bands): from 7 s (81 irreducible k-points) to 11 s (364 irreducible k-points) on 4 vCPUs (AMD EPYC), summing to 26 s.", "Together these used 51 vCPU-minutes."]}}